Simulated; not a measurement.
{"formula": "ErCu3Fe4O12", "space_group": "Im-3", "property": "electric field gradients and quadrupole couplings", "method": {"name": "r²SCAN+U (U = 3 eV on Cu and 2.5 eV on Fe)", "program": "our DFT code", "known_error": "In our tests on 74 crystals, none a known magnet or with a U, 83 quadrupole couplings lay typically 10% from the measured ones, but small ones can be far off, and in four salts with nearly degenerate d orbitals Fe's Mössbauer splittings were mostly 1.6 to 3 times too large."}, "notes": ["The gradients are for atoms at rest. Vzz is the tensor's principal value of largest size. A coupling is the size of eQVzz/h, for the isotope's tabulated quadrupole moment Q (Stone, IAEA, INDC(NDS)-0833, 2021).", "The gradients are those of the magnetic state, whose order, uneven filling of the orbitals or slight distortion can give a site a gradient or an asymmetry that the structure's symmetry forbids. Where it makes a site's atoms differ, the largest is given. An NQR line leaves out the hyperfine field of that order, which would split it.", "Any hyperfine field from the 4f moments of Er is left out.", "The remaining notes are on the crystal's structure and ground state.", "The measured crystal that matches it was made under high pressure, and may be only metastable at normal pressure.", "Er is calculated as trivalent, with its 4f electrons held in the core, so their moment and levels are left out. Its PAW file is pslibrary's, regenerated with an added f projector that was set by agreement with VASP.", "In our tests on oxides, the gap in r²SCAN with a U missed measured ones by 0.5 eV on average, and was about as often too wide as too narrow.", "r²SCAN+U can choose the wrong magnetic order, or give one to a crystal that really has none."], "caution": "Some of these results are doubtful; see the notes after them.", "values": {"sites": {"Er": {"Vzz_1e21_V_per_m2": 0.0}, "Cu": {"Vzz_1e21_V_per_m2": -12.8, "asymmetry": 0.33, "Vzz_axis": "along ⟨100⟩", "isotope": "63Cu", "quadrupole_coupling_size_MHz": 67.8, "highest_NQR_line_MHz": 34.5}, "Fe": {"Vzz_1e21_V_per_m2": -1.13, "asymmetry": 0.0}, "O": {"Vzz_1e21_V_per_m2": 8.28, "asymmetry": 0.93, "isotope": "17O", "quadrupole_coupling_size_MHz": 5.13, "highest_NQR_line_MHz": 1.37}}}, "structure": {"cell": {"a": 7.355}, "sites": [["Er", "2a", 0, 0, 0], ["Cu", "6b", 0, 0.5, 0.5], ["Fe", "8c", 0.25, 0.25, 0.25], ["O", "24g", 0, 0.1647, 0.3067]], "relaxed_in": "r²SCAN+U (U = 3 eV on Cu and 2.5 eV on Fe)", "starting_structure": "a measured one from the Crystallography Open Database"}, "ground_state": {"method": "r²SCAN+U", "program": "our DFT code", "energy_above_hull_meV_per_atom": 56, "magnetic_order_without_4f_moments": "antiferromagnetic"}, "notes_on_the_results": {"notes": ["By Löwdin's projections, Cu's d orbitals hold 9.22 electrons, and dxy + dx²−y² − (dxz + dyz)/2 − dz² is −0.68, with z along the axis of Vzz. These counts move charge from anions to cations, so they compare only between sites with like neighbours, and to about 0.03 electron. A positive imbalance makes Vzz more positive, but uneven p orbitals, which aren't counted, often outweigh it.", "Where the asymmetry is near 1, Vzz's sign and axis say little.", "The remaining notes are on the crystal's structure and ground state.", "Against the structure on which the magnetic orders were first compared, the lowest one's relaxation shifts atoms by up to 0.10 Å.", "The electrons with a U may settle in several states, and this is the lowest that a search found in this cell."]}, "run_times": {"this_property": ["Our DFT code, r²SCAN+U single point with electric field gradients (40 atoms, 5×5×5 k-mesh, spin-polarised): 24 s on 16 vCPUs (AMD EPYC).", "Our DFT code, r²SCAN+U single point (40 atoms, 5×5×5 k-mesh, spin-polarised): 26 s on 16 vCPUs (AMD EPYC).", "Together these used 13 vCPU-minutes."]}}